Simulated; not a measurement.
{"formula": "Sr2TeSe", "space_group": "R-3m", "property": "Bader charges", "method": {"name": "r²SCAN+rVV10, with Bader's analysis of the density", "program": "our DFT code", "known_error": "In our tests on over 100 crystals, our DFT code's and VASP's mean charges of an element differed by 0.01 e in the median, and by about 0.3 e at most, in perchlorates, where our DFT code's match a calculation with all the electrons."}, "notes": ["A Bader charge is not an oxidation state: in a salt it's usually smaller, and in an alloy it also counts how the atoms share the space.", "Our own script averages the atoms' charges, and gives any maximum of the density on a bond between two like atoms of a non-metal or metalloid to those atoms.", "The values leave out spin–orbit coupling.", "The remaining notes are on the crystal's structure and ground state.", "The gap in r²SCAN+rVV10 is typically 20 to 30% too narrow, by our tests.", "With spin–orbit coupling a gap in r²SCAN+rVV10 is usually too narrow, so it needn't be nearer the real one than the gap without."], "structure": {"cell": {"a": 4.557, "c": 22.413}, "sites": [["Sr", "6c", 0, 0, 0.2449], ["Te", "3a", 0, 0, 0], ["Se", "3b", 0, 0, 0.5]], "relaxed_in": "r²SCAN+rVV10", "starting_structure": "a calculated one from the Alexandria database"}, "values": {"mean_charges_e": {"Sr": 1.49, "Te": -1.47, "Se": -1.52}, "mean_basin_volumes_Å3": {"Sr": 20.1, "Te": 51.0, "Se": 43.2}}, "ground_state": {"method": "r²SCAN+rVV10", "program": "our DFT code", "energy_above_hull_meV_per_atom": 17, "magnetic_order": "none"}, "run_times": {"this_property": ["Our DFT code, r²SCAN+rVV10 single point with Bader charges (4 atoms, 256 k-points): 11 s on 4 vCPUs (AMD EPYC)."]}}